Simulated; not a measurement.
{"formula": "Sc3AuGa5", "space_group": "P-62m", "property": "optical response and colour of a metal", "method": {"name": "r²SCAN", "program": "dft", "known_error": "In our tests on 21 metals, its reflectance near 633 nm missed the measured one by 4 percentage points in the median, but by 19 to 28 in copper, TiN and AuAl₂, and in an earlier test by 38 in VN."}, "notes": ["The spectrum is that of independent particles, without local fields or spin–orbit coupling. The free electrons' damping isn't calculated, but taken as 0.1 eV. The transitions between bands are smeared by 0.1 eV, and their lifetimes, which would smooth peaks and dips, are left out.", "A reflectance is a flat surface's at normal incidence, and the colour is that of its mirror reflection in daylight. They and ε are means over polarisations. The film is free-standing and has that mean ε, and the sunlight is AM1.5G. The sphere is far smaller than the wavelength, and a value for a range is a mean over photon energy.", "The lowest plasmon is taken as the first energy at which ε₁ rises through zero with an ε₂ under 2, or under 5 if that zero is sharp. The strongest peak of energy loss can lie far higher. Over 8 eV ε₁ often grazes zero, so the plasmon can be many eV wide, and another zero could have counted. Its energy hasn't been tested against measurement."], "structure": {"cell": {"a": 6.688, "c": 4.119}, "sites": [["Sc", "3f", 0.4234, 0, 0], ["Au", "1a", 0, 0, 0], ["Ga", "2d", "1/3", "2/3", 0.5], ["Ga", "3g", 0.7459, 0, 0.5]], "relaxed_in": "r²SCAN", "starting_structure": "a guess, made by putting other elements into another crystal's structure, and relaxing or resizing it with learned potentials"}, "values": {"unscreened_plasma_energy_of_free_electrons_eV": 2.88, "least_unscreened_plasma_energy_over_polarisations_eV": 2.82, "polarisation_of_plasmon_and_onset": "none, as they are those of the mean ε", "lowest_plasmon_eV": 14.67, "interband_onset_eV": null, "reflectance_percent": {"450 nm": 57, "550 nm": 55, "633 nm": 57, "650 nm": 56}, "permittivity_at_633_nm": {"ε1": 11, "ε2": 31}, "interband_ε2": {"0.5 eV": 18, "0.75 eV": 22, "1 eV": 26, "1.25 eV": 22, "1.5 eV": 22, "2 eV": 31, "3 eV": 20, "5 eV": 9.5}, "colour_CIELAB": {"L*": 79, "a*": 2, "b*": -1, "C*": 2}, "sunlight_absorbed_by_an_opaque_piece_percent": 46, "daylight_through_a_10_nm_film_percent": 16, "width_of_hyperbolic_range_eV": 0.0, "absorption_of_a_small_sphere_in_water_um2_per_um3": {"400 to 700 nm": 9.8, "700 to 1350 nm": 3.6}, "mean_interband_ε2_from_800_to_2500_nm": 22}, "ground_state": {"method": "r²SCAN", "program": "dft", "energy_above_hull_meV_per_atom": 7, "magnetic_order": "none"}, "notes_on_the_results": {"notes": ["The free electrons' plasma energy is 2.88 eV (2.8 across c and 3.0 along c). The mean ε₁ first rises through zero at 0.53 eV, but with an ε₂ of 22 that is too damped to count as a plasmon. The lowest zero that is sharp, or has little loss, is the plasmon at 14.67 eV.", "Up to 8 eV, the mean ε₂ of the transitions between bands has local peaks of 26 at 1.0 eV and 31 at 2.0 eV. It is already over 1 at 0.3 eV, the lowest energy that is looked at, so no onset is given. A clear window, in which it stays under 1 just above the plasmon, is looked for only where the plasmon lies under 5 eV.", "At 633 nm, depending on the polarisation, it reflects 58% across c and 55% along c, a contrast of 3 points.", "The absorption of a small sphere of it in water has no strong, clear peak between 0.5 and 5 eV, but rises to 56 μm² per μm³ by 5 eV. The sphere's plasmon needs ε₁ near −3.5 and a small ε₂.", "From 2.61 eV to 4.26 eV, ε₁ is negative for one polarisation and positive for another, and that is the widest of several such stretches. But to count as hyperbolic it has to be larger in size than ε₂ in both, and no such range is 0.05 eV wide. Within that stretch it comes nearest at 3.28 eV, where ε is −5.1 + 19i across c and 2.8 + 15i along c."]}, "run_times": {"this_property": ["r²SCAN single point with independent-particle optics (9 atoms, 539 k-points, 123 bands, k·p interpolation between the k-points): 80 s on 4 vCPUs (AMD EPYC)."]}}